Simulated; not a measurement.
{"formula": "Ca2ScAlSe5", "space_group": "Cmc2_1", "property": "elastic stiffness", "method": {"name": "r²SCAN, from the stresses under strains of about 1% with the atoms relaxed, at 0 K", "program": "dft", "known_error": "In our tests of r²SCAN on semiconductors and insulators without moments, the bulk modulus was typically 6% from the measured one (167 crystals), and the shear modulus 4%, mostly too high (57)."}, "notes": ["The constants are the independent ones, in Voigt's notation, with x along a and y in the plane of a and b.", "The first three moduli are a polycrystal's, as Hill's means of Reuss's and Voigt's bounds, and they give the sound speeds and the Debye temperature. The hydrostatic bulk modulus is a single crystal's, in the limit of zero pressure. The minimum conductivity is Cahill's estimate of what vibrations alone would carry in the same solid fully disordered, at high temperature, and isn't the crystal's.", "An elastically stable crystal can still have unstable vibrations.", "The remaining notes are on the crystal's structure and ground state.", "The gap in r²SCAN is typically 20 to 30% too narrow, by our tests."], "structure": {"cell": {"a": 3.927, "b": 17.604, "c": 12.599}, "sites": [["Ca", "4a", 0, 0.1137, 0], ["Ca", "4a", 0, 0.1291, 0.351], ["Sc", "4a", 0, 0.2094, 0.6434], ["Al", "4a", 0, 0.4393, 0.2423], ["Se", "4a", 0, 0.0474, 0.6325], ["Se", "4a", 0, 0.2888, -0.0012], ["Se", "4a", 0, 0.309, 0.2967], ["Se", "4a", 0, 0.3573, 0.6699], ["Se", "4a", 0, 0.4977, 0.9044]], "relaxed_in": "r²SCAN", "starting_structure": "a calculated one from the Alexandria database"}, "values": {"bulk_modulus_GPa": 44.7, "shear_modulus_GPa": 24.8, "young_modulus_GPa": 62.9, "poisson_ratio": 0.27, "elastically_stable": true, "elastic_constants_GPa": {"C11": 111, "C12": 25.9, "C13": 20.8, "C22": 74.4, "C23": 39.3, "C33": 55.2, "C44": 24.2, "C55": 30.1, "C66": 28.0}, "density_g_per_cm3": 4.17, "hydrostatic_bulk_modulus_GPa": 43.5, "bulk_modulus_bounds_GPa": [43.5, 45.8], "shear_modulus_bounds_GPa": [22.9, 26.7], "universal_anisotropy_index": 0.88, "bulk_over_shear_modulus": 1.8, "young_moduli_along_x_y_z_GPa": [100, 45.2, 33.9], "linear_compressibilities_along_x_y_z_per_TPa": [5.54, 4.88, 12.6], "longitudinal_sound_speed_km_per_s": 4.32, "transverse_sound_speed_km_per_s": 2.44, "mean_sound_speed_km_per_s": 2.71, "debye_temperature_K": 279, "minimum_lattice_thermal_conductivity_W_per_m_K": 0.61}, "ground_state": {"method": "r²SCAN", "program": "dft", "energy_above_hull_meV_per_atom": 34, "magnetic_order": "none"}, "run_times": {"this_property": ["r²SCAN relaxation in a fixed cell for the elastic constants, 7 runs (18 atoms, 81 k-points): from 26 s (3 steps) to 69 s (6 steps) on 16 vCPUs (AMD EPYC), summing to 5.4 min."]}}